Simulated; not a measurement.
{"formula": "SrCa2Sn3Te6", "space_group": "C2/m", "property": "band gap under pressure", "method": {"name": "r²SCAN+rVV10, from cells of slightly less and more volume with the shape and atoms relaxed, at 0 K", "program": "dft", "known_error": "In our tests of r²SCAN on nine mostly stiff crystals without moments, the gap's dE/d ln V was on average 1.0 eV from the measured one and its dE/dP 7 meV per GPa, though a soft crystal's error per GPa can be many times that."}, "notes": ["The slopes leave out spin–orbit coupling, which can change them.", "The remaining notes are on the crystal's structure and ground state.", "The gap in r²SCAN+rVV10 is typically 20 to 30% too narrow, by our tests.", "With spin–orbit coupling a gap in r²SCAN+rVV10 is usually too narrow, so it needn't be nearer the real one than the gap without."], "caution": "Some of these results are doubtful; see the notes after them.", "structure": {"cell": {"a": 19.835, "b": 4.532, "c": 9.125, "beta": 103.71}, "sites": [["Sr", "2a", 0, 0, 0], ["Ca", "4i", 0.3321, 0, 0.6644], ["Sn", "2c", 0, 0, 0.5], ["Sn", "4i", 0.3328, 0, 0.168], ["Te", "4i", 0.1669, 0, 0.5839], ["Te", "4i", 0.1708, 0, 0.088], ["Te", "4i", 0.4974, 0, 0.7406]], "relaxed_in": "r²SCAN+rVV10", "starting_structure": "a calculated one from the Alexandria database"}, "values": {"gap_slope_with_pressure_meV_per_GPa": -20.9, "gap_slope_with_log_volume_eV": 0.88, "least_direct_gap_slope_with_log_volume_eV": 0.88, "hydrostatic_bulk_modulus_GPa": 42.0}, "ground_state": {"method": "r²SCAN+rVV10", "program": "dft", "energy_above_hull_meV_per_atom": 58, "band_gap_eV": 1.36, "band_gap_with_spin_orbit_eV": 1.15, "magnetic_order": "none"}, "notes_on_the_results": {"notes": ["With 2% less and more volume (steps of 0.02 in ln V), and the shape and atoms relaxed, the pressure changes by +0.88 and −0.80 GPa, which is a bulk modulus of 42.0 GPa. Each 1% of volume changes a by 0.32%, b by 0.35% and c by 0.31%, and the angles too.", "The r²SCAN+rVV10 gap changes by −19 meV when squeezed and by +16 meV when stretched, so dE/d ln V is 0.88 eV and dE/dP is −20.9 meV per GPa.", "The gap stays direct, so the least direct gap has nearly the same slope.", "A slope of under 1 eV in the volume is within the method's error, so even its sign is unsure."]}, "run_times": {"this_property": ["r²SCAN+rVV10 relaxation in a fixed cell, 7 runs (12 atoms, 96 k-points): from 16 s (3 steps) to 27 s (4 steps) on 16 vCPUs (AMD EPYC), summing to 2.5 min.", "r²SCAN+rVV10 single point with band energies, 3 runs (12 atoms, 24 k-points, bands at 35 k-points): 8 to 10 s each on 16 vCPUs (AMD EPYC), summing to 27 s.", "Together these used 47 vCPU-minutes."]}}